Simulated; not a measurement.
{"material": "amorphous Si₀.₇Hf₀.₃O₁.₇₁N₀.₁₉ on AlGaAs₂", "family": "amorphous insulators on silicon, germanium and other cubic channels", "design": {"channel": "AlGaAs2", "host": "Si", "guest": "Hf", "share": 0.3, "nitrogen": 0.1}, "what": "one periodic stack of amorphous Si₀.₇Hf₀.₃O₁.₇₁N₀.₁₉ and AlGaAs₂(001), with two interfaces", "formula": "Al24Ga24Hf15As40N10O97Si35", "method": "A stack is periodic, with two abrupt interfaces on AlGaAs₂(001), and has no native oxide, interlayer, hydrogen or fixed charge. Both of the channel's faces end in Al and Ga. The insulator has just enough extra anions to take the electrons of the faces' cut bonds. The channel is an unstrained, ordered cell of eight atoms, and not a random alloy. The insulator was melted and quenched between the faces by the learned potential PET-MAD, with every mass set to 25 u, under restraints that keep the channel whole, its back bonds free of anions, the anions apart and the film unpolarised. Then r²SCAN relaxed it for up to about eight steps at one k-point, with the channel's inner planes held, and lined up the two sides by the potentials at their atoms. The insulator's edges are medians over 6 cells of the glass alone, which PET-MAD quenched and r²SCAN relaxed. They are from PBE0 with 1/ε∞ of exact exchange, in one snapshot of PET-MAD's zero-point and 300 K vibrations. The channel's edges are HSE06's at r²SCAN's lattice, with the valence edge raised as spin–orbit coupling raises r²SCAN's. The code is our DFT code, but for the channel's lattice and spin–orbit shift and the glass's ε∞, which are VASP's.", "check_against_measurements": {"summary": "This method failed its check, against internal photoemission from one group on 12 channels and photoemission from seven groups on silicon. Between channels, a change in the insulator's conduction edge over the channel's valence edge was 0.68 eV off (root mean square), where 0.5 was allowed and predicting no change gives 0.70. A change of insulator was 0.69 eV off for electrons, against 0.64, and 0.87 for holes, against 0.92. Without silica, both were about twice as far off as predicting no change. Against internal photoemission, the conduction edges of insulators other than silica lay 0.5 eV too low on silicon, on average, and 0.5 eV too high on germanium. Barriers for holes were 0.7 eV too high on average, and Al₂O₃'s and HfO₂'s on silicon 0.9 to 2.3 eV too high. Nine of the alloy channels weren't compared, SiGe among them. The channel's gap, which the barrier for electrons subtracts, is unchecked, as are the density, the permittivity and the bonds.", "properties": {}}, "caveats": ["The potential feels no long-range field, and it sets where the ions near the interface end up, and so the interface's dipole. Melting eight pairs again in r²SCAN moved their mean barriers by up to 0.7 eV, and the standard errors leave that out.", "A stack has a gap if r²SCAN gives it over 0.3 eV at its one k-point. The others are averaged in, and the mean is unsound if they are the majority.", "By our own rule, a cell is partly crystallised if its cations' strongest Bragg peak is over half a perfect crystal's. Glassy ones have 0.15 to 0.4 of it, and some lie between.", "The hybrid's gaps of these glasses can miss those of real films by about 2 eV either way. Silica's is 9.9 eV against a measured 8.9 (Afanas'ev and Stesmans, 2000)."], "this_stack": {"electron_barrier_ev": 1.729, "hole_barrier_ev": 4.127, "r2scan_gap_at_one_k_point_ev": 1.666}, "mean_of_all_stacks": {"electron_barrier_ev": 2.108, "hole_barrier_ev": 3.747, "percent_with_a_gap": 100.0}, "partly_crystallised": false, "strongest_bragg_peak_of_the_cations": 0.158, "mean_atom_of_the_channel_faces": {"bonds_to_insulator_anions": 1.938, "bonds_to_insulator_cations": 0.188, "bonds_along_the_face": 0.0, "share_with_under_four_bonds": 0.125}, "largest_force_left_ev_angstrom": 0.169, "quench_ps": 13.8, "structure_from_learned_potential": {"lattice_angstrom": [[11.347, 0.0, 0.0], [0.0, 11.347, 0.0], [0.0, 0.0, 34.717]], "sites_fractional": [["Al", 0.0053, 0.9949, 0.4209], ["Ga", 0.2817, 0.2881, 0.401], ["Al", 0.9963, 0.4774, 0.4195], ["Ga", 0.2852, 0.7937, 0.3968], ["Al", 0.4966, 0.0016, 0.414], ["Ga", 0.7149, 0.2322, 0.4089], ["Al", 0.4908, 0.4841, 0.4043], ["Ga", 0.7454, 0.7445, 0.4119], ["As", 0.1191, 0.3844, 0.3677], ["As", 0.3791, 0.125, 0.3675], ["As", 0.1174, 0.8873, 0.3687], ["As", 0.3772, 0.6283, 0.3654], ["As", 0.6271, 0.374, 0.3643], ["As", 0.8784, 0.1216, 0.3756], ["As", 0.6221, 0.8731, 0.3718], ["As", 0.8761, 0.6135, 0.3742], ["Al", 0.9983, 0.2478, 0.3296], ["Ga", 0.251, 0.0067, 0.3272], ["Al", 0.9964, 0.7478, 0.3296], ["Ga", 0.2467, 0.5038, 0.3266], ["Al", 0.4993, 0.2485, 0.3262], ["Ga", 0.7541, 0.9996, 0.3304], ["Al", 0.5043, 0.7523, 0.3266], ["Ga", 0.7533, 0.5016, 0.3275], ["As", 0.1246, 0.125, 0.286], ["As", 0.3754, 0.375, 0.286], ["As", 0.1246, 0.625, 0.286], ["As", 0.3754, 0.875, 0.286], ["As", 0.6246, 0.125, 0.286], ["As", 0.8754, 0.375, 0.286], ["As", 0.6246, 0.625, 0.286], ["As", 0.8754, 0.875, 0.286], ["Al", 0.0, 0.0, 0.2451], ["Ga", 0.25, 0.25, 0.2451], ["Al", 0.0, 0.5, 0.2451], ["Ga", 0.25, 0.75, 0.2451], ["Al", 0.5, 0.0, 0.2451], ["Ga", 0.75, 0.25, 0.2451], ["Al", 0.5, 0.5, 0.2451], ["Ga", 0.75, 0.75, 0.2451], ["As", 0.1246, 0.375, 0.2043], ["As", 0.3754, 0.125, 0.2043], ["As", 0.1246, 0.875, 0.2043], ["As", 0.3754, 0.625, 0.2043], ["As", 0.6246, 0.375, 0.2043], ["As", 0.8754, 0.125, 0.2043], ["As", 0.6246, 0.875, 0.2043], ["As", 0.8754, 0.625, 0.2043], ["Al", 0.0, 0.25, 0.1634], ["Ga", 0.25, 0.0, 0.1634], ["Al", 0.0, 0.75, 0.1634], ["Ga", 0.25, 0.5, 0.1634], ["Al", 0.5, 0.25, 0.1634], ["Ga", 0.75, 0.0, 0.1634], ["Al", 0.5, 0.75, 0.1634], ["Ga", 0.75, 0.5, 0.1634], ["As", 0.1246, 0.125, 0.1226], ["As", 0.3754, 0.375, 0.1226], ["As", 0.1246, 0.625, 0.1226], ["As", 0.3754, 0.875, 0.1226], ["As", 0.6246, 0.125, 0.1226], ["As", 0.8754, 0.375, 0.1226], ["As", 0.6246, 0.625, 0.1226], ["As", 0.8754, 0.875, 0.1226], ["Al", 0.0035, 0.9962, 0.0787], ["Ga", 0.2487, 0.2543, 0.0818], ["Al", 0.01, 0.4893, 0.0797], ["Ga", 0.2512, 0.7538, 0.082], ["Al", 0.5029, 0.994, 0.0827], ["Ga", 0.7585, 0.2478, 0.0805], ["Al", 0.5043, 0.4949, 0.0831], ["Ga", 0.7562, 0.7475, 0.0807], ["As", 0.137, 0.3692, 0.0348], ["As", 0.3852, 0.1314, 0.0468], ["As", 0.1407, 0.8786, 0.0374], ["As", 0.3895, 0.6314, 0.0457], ["As", 0.6287, 0.373, 0.0406], ["As", 0.8866, 0.129, 0.0354], ["As", 0.6271, 0.8729, 0.0399], ["As", 0.8905, 0.6225, 0.0407], ["Al", 0.0337, 0.2231, 0.9873], ["Ga", 0.2578, 0.037, 0.0011], ["Al", 0.0387, 0.7279, 0.9993], ["Ga", 0.2703, 0.5212, 0.0023], ["Al", 0.5203, 0.2292, 0.0016], ["Ga", 0.714, 0.0387, 0.0057], ["Al", 0.5178, 0.7314, 0.9991], ["Ga", 0.7433, 0.5139, 0.0042], ["O", 0.4031, 0.658, 0.4878], ["O", 0.6683, 0.0443, 0.5219], ["Si", 0.3572, 0.9556, 0.4718], ["O", 0.2729, 0.8282, 0.7783], ["O", 0.4162, 0.7962, 0.8786], ["Si", 0.7702, 0.4653, 0.8353], ["Si", 0.9702, 0.8839, 0.743], ["Hf", 0.3977, 0.665, 0.9152], ["O", 0.416, 0.4576, 0.8766], ["O", 0.609, 0.3265, 0.7351], ["O", 0.831, 0.9101, 0.7492], ["Si", 0.3636, 0.9429, 0.789], ["Si", 0.551, 0.2249, 0.7625], ["Hf", 0.6759, 0.9527, 0.7291], ["Si", 0.513, 0.5664, 0.4838], ["O", 0.9282, 0.3762, 0.4497], ["O", 0.4174, 0.949, 0.746], ["Si", 0.5336, 0.6665, 0.7278], ["N", 0.7052, 0.8133, 0.5545], ["O", 0.2008, 0.2639, 0.446], ["Hf", 0.9297, 0.4126, 0.7498], ["O", 0.3545, 0.9629, 0.6699], ["Si", 0.2806, 0.2646, 0.7628], ["O", 0.3599, 0.0302, 0.8827], ["O", 0.8017, 0.4456, 0.7165], ["O", 0.7735, 0.7125, 0.9236], ["Si", 0.8542, 0.3828, 0.5621], ["Hf", 0.3221, 0.8412, 0.7114], ["N", 0.875, 0.9384, 0.5164], ["O", 0.7485, 0.4895, 0.9488], ["Hf", 0.2714, 0.5741, 0.7633], ["O", 0.1355, 0.1115, 0.9737], ["O", 0.2386, 0.2522, 0.808], ["N", 0.7113, 0.2797, 0.4614], ["O", 0.9139, 0.1567, 0.6309], ["O", 0.7618, 0.7736, 0.4646], ["Si", 0.8025, 0.1669, 0.6015], ["Si", 0.4024, 0.5952, 0.6573], ["Si", 0.1224, 0.5813, 0.9336], ["O", 0.6045, 0.7874, 0.7317], ["O", 0.7272, 0.9929, 0.6762], ["Si", 0.6789, 0.6154, 0.9375], ["N", 0.7559, 0.2932, 0.5856], ["Si", 0.665, 0.4226, 0.7062], ["O", 0.1673, 0.642, 0.802], ["O", 0.0387, 0.8383, 0.7817], ["Si", 0.3454, 0.7732, 0.5941], ["O", 0.2204, 0.2517, 0.9126], ["Hf", 0.642, 0.453, 0.6083], ["O", 0.7365, 0.3573, 0.8686], ["Si", 0.0729, 0.659, 0.7065], ["O", 0.1741, 0.7222, 0.495], ["Hf", 0.5994, 0.1507, 0.484], ["O", 0.5997, 0.5503, 0.7143], ["Si", 0.0644, 0.6304, 0.4913], ["O", 0.6191, 0.1007, 0.7527], ["O", 0.2664, 0.061, 0.4819], ["O", 0.4327, 0.7616, 0.9599], ["O", 0.176, 0.4463, 0.9287], ["N", 0.3644, 0.8937, 0.4281], ["O", 0.3097, 0.703, 0.5562], ["O", 0.2632, 0.8837, 0.6048], ["Hf", 0.1443, 0.3897, 0.5509], ["O", 0.9377, 0.7025, 0.5054], ["O", 0.9862, 0.3393, 0.5698], ["O", 0.6271, 0.6003, 0.5097], ["O", 0.9682, 0.2471, 0.7377], ["O", 0.9859, 0.7699, 0.7136], ["O", 0.4849, 0.0187, 0.4684], ["O", 0.4647, 0.9304, 0.8212], ["Si", 0.0957, 0.3283, 0.914], ["Si", 0.0564, 0.1392, 0.7477], ["O", 0.2928, 0.5079, 0.669], ["Si", 0.4482, 0.3529, 0.5357], ["O", 0.4884, 0.2283, 0.5183], ["O", 0.0529, 0.5893, 0.4478], ["O", 0.1644, 0.4856, 0.6012], ["Si", 0.4545, 0.9284, 0.8688], ["O", 0.053, 0.0821, 0.4624], ["Hf", 0.4985, 0.1, 0.9282], ["O", 0.1499, 0.9044, 0.9178], ["O", 0.6461, 0.6302, 0.5877], ["O", 0.8783, 0.216, 0.5095], ["O", 0.8528, 0.4252, 0.7991], ["O", 0.5523, 0.2614, 0.8077], ["O", 0.2111, 0.6825, 0.7217], ["Si", 0.0007, 0.0414, 0.6206], ["O", 0.8441, 0.5465, 0.8642], ["O", 0.5585, 0.5666, 0.4401], ["O", 0.3489, 0.0398, 0.9554], ["O", 0.0248, 0.3697, 0.8764], ["O", 0.8261, 0.4269, 0.5169], ["O", 0.6366, 0.496, 0.8234], ["N", 0.9748, 0.5745, 0.9292], ["Hf", 0.9836, 0.0892, 0.5202], ["O", 0.983, 0.7747, 0.8882], ["N", 0.9849, 0.3026, 0.9455], ["O", 0.1648, 0.8318, 0.8461], ["O", 0.2701, 0.406, 0.7551], ["Hf", 0.7602, 0.6395, 0.5386], ["N", 0.2034, 0.6745, 0.9069], ["O", 0.0407, 0.5437, 0.7326], ["O", 0.1778, 0.8503, 0.678], ["O", 0.4846, 0.7978, 0.599], ["O", 0.0859, 0.6185, 0.661], ["Si", 0.7764, 0.9398, 0.6357], ["O", 0.0156, 0.0518, 0.5746], ["Si", 0.7494, 0.954, 0.5452], ["O", 0.961, 0.8705, 0.4464], ["O", 0.9219, 0.9287, 0.6363], ["O", 0.1888, 0.1868, 0.7365], ["Si", 0.6263, 0.7704, 0.5937], ["O", 0.4107, 0.2178, 0.752], ["O", 0.5105, 0.5431, 0.6371], ["Si", 0.9172, 0.7135, 0.9247], ["Si", 0.1527, 0.7846, 0.8033], ["Hf", 0.8823, 0.4291, 0.9069], ["Hf", 0.3599, 0.3692, 0.9229], ["O", 0.6982, 0.8199, 0.6311], ["Si", 0.1729, 0.1639, 0.4749], ["Si", 0.1934, 0.559, 0.6379], ["O", 0.9557, 0.7868, 0.9631], ["O", 0.5286, 0.3924, 0.5723], ["Si", 0.8356, 0.3268, 0.4809], ["O", 0.3064, 0.6694, 0.6278], ["O", 0.3118, 0.3527, 0.5488], ["Si", 0.2308, 0.9434, 0.6469], ["O", 0.4642, 0.4455, 0.5007], ["O", 0.6387, 0.6411, 0.9837], ["N", 0.7555, 0.0267, 0.5931], ["O", 0.0291, 0.0092, 0.7285], ["O", 0.1364, 0.1041, 0.8634], ["O", 0.2686, 0.0363, 0.8028], ["O", 0.5675, 0.6029, 0.9111], ["Si", 0.883, 0.8291, 0.4824], ["O", 0.3457, 0.8709, 0.5091], ["O", 0.1262, 0.2141, 0.5167], ["O", 0.1433, 0.6187, 0.9813], ["O", 0.5666, 0.977, 0.8936], ["O", 0.1313, 0.0444, 0.6397], ["O", 0.6607, 0.3869, 0.6614], ["O", 0.6078, 0.1132, 0.4229], ["O", 0.4353, 0.6982, 0.69], ["O", 0.0536, 0.1183, 0.794], ["O", 0.3906, 0.3858, 0.4194], ["Si", 0.3081, 0.7347, 0.5104], ["Hf", 0.2122, 0.0617, 0.9139], ["Si", 0.1265, 0.7933, 0.8899], ["N", 0.6081, 0.117, 0.9759], ["Si", 0.172, 0.1285, 0.8203], ["O", 0.8131, 0.511, 0.5805], ["O", 0.4339, 0.6389, 0.7601], ["O", 0.364, 0.5173, 0.9569], ["Hf", 0.5556, 0.3645, 0.8534], ["O", 0.4944, 0.2506, 0.8968], ["O", 0.426, 0.278, 0.9664], ["O", 0.0897, 0.522, 0.5202]]}, "structure_after_r2scan": {"lattice_angstrom": [[11.347, 0.0, 0.0], [0.0, 11.347, 0.0], [0.0, 0.0, 34.717]], "sites_fractional": [["Al", 0.9874, 0.9869, 0.4185], ["Ga", 0.2676, 0.2795, 0.3988], ["Al", 0.9916, 0.4787, 0.4158], ["Ga", 0.2802, 0.7894, 0.3975], ["Al", 0.4951, 0.9986, 0.4127], ["Ga", 0.7076, 0.2324, 0.4057], ["Al", 0.4775, 0.4713, 0.4041], ["Ga", 0.7587, 0.7503, 0.4144], ["As", 0.1162, 0.3868, 0.3653], ["As", 0.3732, 0.1203, 0.3669], ["As", 0.1111, 0.8816, 0.3696], ["As", 0.3728, 0.6251, 0.3664], ["As", 0.6197, 0.3741, 0.3628], ["As", 0.8745, 0.1237, 0.3748], ["As", 0.6264, 0.8695, 0.3733], ["As", 0.8712, 0.6132, 0.3734], ["Al", 0.9974, 0.2475, 0.3287], ["Ga", 0.2468, 0.0017, 0.327], ["Al", 0.9939, 0.7453, 0.3291], ["Ga", 0.2469, 0.5034, 0.3255], ["Al", 0.4944, 0.2447, 0.3257], ["Ga", 0.753, 0.9988, 0.3301], ["Al", 0.5035, 0.7488, 0.3277], ["Ga", 0.7488, 0.5002, 0.3267], ["As", 0.1246, 0.125, 0.286], ["As", 0.3754, 0.375, 0.286], ["As", 0.1246, 0.625, 0.286], ["As", 0.3754, 0.875, 0.286], ["As", 0.6246, 0.125, 0.286], ["As", 0.8754, 0.375, 0.286], ["As", 0.6246, 0.625, 0.286], ["As", 0.8754, 0.875, 0.286], ["Al", 0.0, 0.0, 0.2451], ["Ga", 0.25, 0.25, 0.2451], ["Al", 0.0, 0.5, 0.2451], ["Ga", 0.25, 0.75, 0.2451], ["Al", 0.5, 0.0, 0.2451], ["Ga", 0.75, 0.25, 0.2451], ["Al", 0.5, 0.5, 0.2451], ["Ga", 0.75, 0.75, 0.2451], ["As", 0.1246, 0.375, 0.2043], ["As", 0.3754, 0.125, 0.2043], ["As", 0.1246, 0.875, 0.2043], ["As", 0.3754, 0.625, 0.2043], ["As", 0.6246, 0.375, 0.2043], ["As", 0.8754, 0.125, 0.2043], ["As", 0.6246, 0.875, 0.2043], ["As", 0.8754, 0.625, 0.2043], ["Al", 0.0, 0.25, 0.1634], ["Ga", 0.25, 0.0, 0.1634], ["Al", 0.0, 0.75, 0.1634], ["Ga", 0.25, 0.5, 0.1634], ["Al", 0.5, 0.25, 0.1634], ["Ga", 0.75, 0.0, 0.1634], ["Al", 0.5, 0.75, 0.1634], ["Ga", 0.75, 0.5, 0.1634], ["As", 0.1246, 0.125, 0.1226], ["As", 0.3754, 0.375, 0.1226], ["As", 0.1246, 0.625, 0.1226], ["As", 0.3754, 0.875, 0.1226], ["As", 0.6246, 0.125, 0.1226], ["As", 0.8754, 0.375, 0.1226], ["As", 0.6246, 0.625, 0.1226], ["As", 0.8754, 0.875, 0.1226], ["Al", 0.0016, 0.9974, 0.0786], ["Ga", 0.2478, 0.2544, 0.0817], ["Al", 0.0079, 0.49, 0.0796], ["Ga", 0.2494, 0.7547, 0.0821], ["Al", 0.5012, 0.9958, 0.0824], ["Ga", 0.7564, 0.2483, 0.0805], ["Al", 0.5026, 0.496, 0.0828], ["Ga", 0.7542, 0.7486, 0.0811], ["As", 0.1331, 0.3677, 0.0341], ["As", 0.3821, 0.1312, 0.0456], ["As", 0.137, 0.8779, 0.0369], ["As", 0.3851, 0.6309, 0.0452], ["As", 0.6246, 0.3714, 0.0399], ["As", 0.8824, 0.1291, 0.0349], ["As", 0.6252, 0.8733, 0.0397], ["As", 0.8856, 0.6225, 0.0407], ["Al", 0.027, 0.2225, 0.9867], ["Ga", 0.2529, 0.0354, 0.0005], ["Al", 0.0315, 0.727, 0.9996], ["Ga", 0.2644, 0.5199, 0.0019], ["Al", 0.5153, 0.2292, 0.0], ["Ga", 0.709, 0.0392, 0.0047], ["Al", 0.5129, 0.7332, 0.9998], ["Ga", 0.7382, 0.514, 0.0042], ["O", 0.4039, 0.6781, 0.4867], ["O", 0.6635, 0.0616, 0.5193], ["Si", 0.3536, 0.9612, 0.4691], ["O", 0.2484, 0.8233, 0.7771], ["O", 0.4019, 0.7972, 0.8783], ["Si", 0.7592, 0.464, 0.8351], ["Si", 0.9489, 0.8798, 0.743], ["Hf", 0.3893, 0.67, 0.9167], ["O", 0.4072, 0.4528, 0.8742], ["O", 0.5784, 0.3232, 0.729], ["O", 0.8091, 0.9068, 0.7474], ["Si", 0.3374, 0.9396, 0.7884], ["Si", 0.5285, 0.2242, 0.7594], ["Hf", 0.6552, 0.9515, 0.7272], ["Si", 0.4871, 0.5622, 0.484], ["O", 0.9183, 0.3803, 0.4454], ["O", 0.3886, 0.9483, 0.7449], ["Si", 0.5106, 0.6656, 0.7251], ["N", 0.6718, 0.8219, 0.5498], ["O", 0.164, 0.2518, 0.4389], ["Hf", 0.9077, 0.4081, 0.7478], ["O", 0.3284, 0.9618, 0.6689], ["Si", 0.2579, 0.2606, 0.7625], ["O", 0.3431, 0.0313, 0.8809], ["O", 0.7773, 0.4393, 0.7154], ["O", 0.7645, 0.7095, 0.9234], ["Si", 0.8359, 0.3899, 0.5581], ["Hf", 0.2993, 0.8389, 0.71], ["N", 0.8594, 0.9359, 0.5157], ["O", 0.7393, 0.4873, 0.9481], ["Hf", 0.2476, 0.5706, 0.7623], ["O", 0.1295, 0.1112, 0.973], ["O", 0.2177, 0.2477, 0.8076], ["N", 0.6986, 0.2874, 0.4573], ["O", 0.8881, 0.1616, 0.6301], ["O", 0.7541, 0.7435, 0.4733], ["Si", 0.7808, 0.1719, 0.5989], ["Si", 0.3806, 0.5962, 0.6542], ["Si", 0.1139, 0.5798, 0.9341], ["O", 0.5794, 0.7882, 0.7286], ["O", 0.702, 0.9924, 0.6742], ["Si", 0.6693, 0.6135, 0.9377], ["N", 0.7398, 0.2986, 0.5815], ["Si", 0.6415, 0.4216, 0.7026], ["O", 0.1432, 0.6375, 0.8006], ["O", 0.0148, 0.8337, 0.782], ["Si", 0.3215, 0.7777, 0.5923], ["O", 0.2135, 0.2522, 0.9104], ["Hf", 0.6224, 0.4604, 0.6041], ["O", 0.7267, 0.3547, 0.8673], ["Si", 0.0517, 0.656, 0.7051], ["O", 0.1749, 0.727, 0.4876], ["Hf", 0.5874, 0.1603, 0.4804], ["O", 0.578, 0.5503, 0.7114], ["Si", 0.0663, 0.6335, 0.487], ["O", 0.5966, 0.0999, 0.7494], ["O", 0.2698, 0.0744, 0.4753], ["O", 0.4273, 0.7662, 0.9606], ["O", 0.1685, 0.4451, 0.9291], ["N", 0.3625, 0.894, 0.4263], ["O", 0.2896, 0.7114, 0.5533], ["O", 0.2365, 0.8855, 0.6035], ["Hf", 0.1291, 0.392, 0.5488], ["O", 0.9507, 0.7119, 0.503], ["O", 0.9687, 0.346, 0.5652], ["O", 0.6019, 0.5771, 0.5113], ["O", 0.9438, 0.2416, 0.7365], ["O", 0.9649, 0.7664, 0.7134], ["O", 0.4855, 0.0154, 0.4673], ["O", 0.4411, 0.9283, 0.8195], ["Si", 0.0888, 0.3282, 0.9131], ["Si", 0.0333, 0.1362, 0.7481], ["O", 0.272, 0.5077, 0.6656], ["Si", 0.4215, 0.3544, 0.5347], ["O", 0.4732, 0.2416, 0.5127], ["O", 0.0495, 0.5906, 0.444], ["O", 0.1432, 0.4905, 0.5982], ["Si", 0.4374, 0.9297, 0.8675], ["O", 0.0452, 0.0568, 0.4623], ["Hf", 0.4911, 0.1001, 0.9274], ["O", 0.1411, 0.9036, 0.9171], ["O", 0.6245, 0.6375, 0.5844], ["O", 0.8708, 0.2165, 0.5025], ["O", 0.8394, 0.4241, 0.7979], ["O", 0.5387, 0.2643, 0.8038], ["O", 0.1897, 0.6783, 0.72], ["Si", 0.9759, 0.0471, 0.6198], ["O", 0.8356, 0.5445, 0.8633], ["O", 0.5375, 0.5506, 0.4416], ["O", 0.3413, 0.0397, 0.954], ["O", 0.0179, 0.3718, 0.8757], ["O", 0.8146, 0.4284, 0.5124], ["O", 0.6262, 0.4959, 0.8229], ["N", 0.9659, 0.572, 0.9294], ["Hf", 0.9683, 0.0903, 0.5181], ["O", 0.9725, 0.7724, 0.8885], ["N", 0.978, 0.2986, 0.944], ["O", 0.1497, 0.8272, 0.8456], ["O", 0.2484, 0.4024, 0.7544], ["Hf", 0.7327, 0.6477, 0.5327], ["N", 0.1939, 0.673, 0.9069], ["O", 0.0195, 0.5388, 0.7303], ["O", 0.1533, 0.8471, 0.6765], ["O", 0.4603, 0.8025, 0.5979], ["O", 0.0632, 0.6175, 0.6593], ["Si", 0.7523, 0.9441, 0.6331], ["O", 0.9908, 0.0625, 0.5739], ["Si", 0.7291, 0.9591, 0.5424], ["O", 0.9086, 0.8667, 0.44], ["O", 0.8976, 0.9328, 0.6343], ["O", 0.1648, 0.1845, 0.7363], ["Si", 0.6017, 0.7767, 0.5903], ["O", 0.3871, 0.2134, 0.7512], ["O", 0.4888, 0.5466, 0.6335], ["Si", 0.908, 0.7112, 0.9253], ["Si", 0.1301, 0.7802, 0.8031], ["Hf", 0.8743, 0.4273, 0.9064], ["Hf", 0.3522, 0.3699, 0.9217], ["O", 0.677, 0.8236, 0.6273], ["Si", 0.1572, 0.156, 0.4709], ["Si", 0.171, 0.5606, 0.6357], ["O", 0.9476, 0.7849, 0.9633], ["O", 0.5076, 0.3957, 0.5695], ["Si", 0.8251, 0.331, 0.4763], ["O", 0.283, 0.6712, 0.6251], ["O", 0.2906, 0.3341, 0.5517], ["Si", 0.2043, 0.9428, 0.6461], ["O", 0.4087, 0.4594, 0.5029], ["O", 0.6316, 0.6403, 0.9838], ["N", 0.7327, 0.0313, 0.5909], ["O", 0.0088, 0.0051, 0.7291], ["O", 0.1157, 0.1031, 0.8642], ["O", 0.2398, 0.0304, 0.8019], ["O", 0.5569, 0.6034, 0.9113], ["Si", 0.872, 0.8239, 0.4837], ["O", 0.3301, 0.8849, 0.508], ["O", 0.1127, 0.2061, 0.5127], ["O", 0.1358, 0.6175, 0.9814], ["O", 0.5523, 0.9787, 0.8905], ["O", 0.1062, 0.0455, 0.6391], ["O", 0.6428, 0.3937, 0.6572], ["O", 0.6016, 0.114, 0.4205], ["O", 0.413, 0.698, 0.6871], ["O", 0.0296, 0.1188, 0.7944], ["O", 0.3818, 0.3675, 0.4194], ["Si", 0.3007, 0.7467, 0.5079], ["Hf", 0.1997, 0.0622, 0.9141], ["Si", 0.1159, 0.791, 0.8901], ["N", 0.6029, 0.1167, 0.9741], ["Si", 0.1487, 0.1256, 0.8208], ["O", 0.7917, 0.5187, 0.575], ["O", 0.4094, 0.6379, 0.7568], ["O", 0.357, 0.5189, 0.9557], ["Hf", 0.5448, 0.361, 0.8516], ["O", 0.4885, 0.2491, 0.8951], ["O", 0.4203, 0.2773, 0.9646], ["O", 0.0942, 0.5248, 0.5158]]}, "definitions": "The barrier for holes is the channel's valence edge less the insulator's, and that for electrons is the insulator's conduction edge less the channel's. By our own rule, the glass's valence edge passes over one filled level for every 20 anions, which in oxides usually puts it 0.2 to 0.7 eV under the highest, and with nitrogen can put it further. Its conduction edge passes over up to as many empty levels that are spread over fewer than ten atoms.", "run_times": ["r²SCAN and HSE06 on the channel's crystal in our DFT code (8 atoms): 41 s on 16 vCPUs (AMD EPYC).", "melt, quench and vibrations of the glass with PET-MAD, 6 runs (116 atoms): 943 to 2,788 s each on 4 vCPUs (AMD EPYC, Intel Xeon).", "r²SCAN relaxation of the glass in our DFT code, 6 runs (116 atoms): 164 to 532 s each on 16 vCPUs (AMD EPYC, Intel Xeon).", "levels of the glass in our DFT code, once with HSE06 and twice with dielectric-dependent PBE0, 6 runs (116 atoms): 365 to 622 s each on 16 vCPUs (AMD EPYC, Intel Xeon).", "melt and quench of the insulator on the channel with PET-MAD, 10 runs (245 atoms): 587 to 1,393 s each on 16 vCPUs (AMD EPYC, Intel Xeon).", "r²SCAN relaxation of the stack in our DFT code, 10 runs (245 atoms): 285 to 604 s each on 16 vCPUs (Intel Xeon)."]}